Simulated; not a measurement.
{"fragment": "Al(CH3)", "formula": "AlCH3", "face": "Ni(111)", "about": "Part of a network of reactions for the thermal atomic layer deposition of Ni on itself. The slab was cut from the crystal at rev-vdW-DF2's lattice (a = 3.497 Å), and is 6.1 Å thick, with its lowest 50% of atoms held. It's a magnet in rev-vdW-DF2, with up to 0.7 μB on an atom, and the learned potentials that proposed its structures take no spin. In rev-vdW-DF2's tests of this slab with Cl, CO and an adatom, a finer k-mesh than the energies' moved an energy of adsorption by up to 0.01 eV (0.8%), a wider cell (where the site was the same) by 0.007 eV (0.4%), and more held layers by 0.01 eV (0.6%), where the percentages are of those energies' mean size. r²SCAN+rVV10 makes the clean slab a stronger magnet than rev-vdW-DF2 does (0.81 μB an atom against 0.65), and can stand apart on it: counted from CH₄ and H₂, it puts a C atom 0.48 eV higher, against at most 0.13 on the pure metals without spin.", "method": "Plane-wave PAW DFT. rev-vdW-DF2 made the structures and vibrations, from starts that learned potentials proposed, and r²SCAN+rVV10, optB88-vdW and RPBE are single points on those structures. optB88-vdW is close kin to rev-vdW-DF2, so their agreement shows little, and RPBE has no dispersion, so it binds large fragments too weakly. A star marks what is adsorbed. Each fragment is alone in its cell on a clean face, where a film that grows is crowded and rough. Energies are electronic, with no zero-point energy unless they say so. The slab is Ni64, with its lowest 32 atoms held, in a cell of 0.85 nm² by 22.5 Å, with a dipole correction. Its k-mesh is 2×2 shifted for structures and 3×3 shifted for energies, which are extrapolated from a Gaussian smearing of 0.2 eV. Each energy had a search for lower electronic states. rev-vdW-DF2's also tested for a magnet, and the other methods have spin only where it found one. Free molecules and solids were relaxed in rev-vdW-DF2 too, in cells and meshes of their own, and each method has one cutoff for them and the slab. Atoms count as bonded within 1.22 times the sum of their covalent radii plus 0.1 Å, and hollows of different stacking aren't told apart. Wavenumbers are with the slab held still, so by the reduced mass the stretch of a bond to one of its atoms is too low, by up to about half where that atom is much the lighter.", "search": "The learned potential PET-MAD relaxed 40 starts, which were made by docking it at random sites. It then tried 16 changes to the lowest. Another learned potential relaxed 96 more starts. DFT relaxed 3 of the proposed structures.", "known_errors": ["Against 9 binding energies of H, O and small molecules on Ru, Rh and Ir, derived from measurements, the mean absolute error was 0.33 eV (29% of the mean size) in rev-vdW-DF2, 0.49 (43%) in r²SCAN+rVV10, 0.33 (29%) in optB88-vdW and 0.29 (25%) in RPBE. In rev-vdW-DF2, all of them were too strong. RPBE's error is mostly that of NH₃ and two alkanes, which it binds too weakly or not at all. In rev-vdW-DF2, 7 differences between them of over 0.2 eV (0.61 on average) were 25% off, and 100% had the right sign. So rev-vdW-DF2 missed our pass mark (0.2 eV and 25%, with differences under 50% off and 85% right in sign). Trends between faces are barely tested. No measured case had a halogen, a precursor or a large ligand, or was on Mo or a compound.", "In all 26 whole reactions that were checked against tabulated enthalpies (of metal halides, carbonyls and RuO₄), all four methods put the way from the gaseous precursor to the film too far uphill, by a mean 1.6 to 1.9 eV a molecule (47% to 57% of the mean size). Their spread doesn't show this error, and how it's shared among the steps is unknown.", "A random 75 early fragments were searched again, about three times as hard and from another seed. In rev-vdW-DF2 that found a state over 0.1 eV lower (3% of a mean formation energy) in 6 of them, by at most 0.8 eV. The larger ones among them had had about 50 to 65 starts on PET-MAD, where later ones have 112."], "first_starts_that_became_something_else_on_PET-MAD": {"Al* + CH3*": 1}, "formation_energy_eV": {"reaction": "Al(solid) + CH4(g) → Al(CH3)* + 0.5 H2(g)", "rev-vdW-DF2": -0.95, "r²SCAN+rVV10": -0.79, "optB88-vdW": -1.07, "RPBE": -0.53, "range": "0.54 eV, 65% of their mean size (0.28 eV without RPBE)", "signs": "agree"}, "in_rev-vdW-DF2": {"bonded": "Al to 3 Ni", "bonds_to_the_slab_Å": {"Al1–Ni(s)": [2.37, 2.37, 2.37]}, "own_bonds_Å": {"Al1–C2": 1.95, "C2–H3": 1.1, "C2–H4": 1.1, "C2–H5": 1.1}, "bader_charge_e": 1.15, "bader_charges_e": {"Al1": 1.83, "C2": -0.74, "H3": 0.02, "H4": 0.02, "H5": 0.02}, "work_function_eV": {"clean": 5.33, "with_it": 4.85}, "d_band_centre_of_the_bonded_atoms_when_clean_eV": -1.46, "moment_of_the_cell_μB": {"clean": 41.45, "with_it": 40.41}, "largest_move_of_a_slab_atom_Å": 0.03, "wavenumbers_cm-1": "48 72 79 129 131 250 628 628 651 1159 1392 1393 2939 3021 3021", "structure_Å": "Al1 0.00 0.00 1.87; C2 0.00 0.00 3.82; H3 0.78 0.67 4.20; H4 -0.98 0.35 4.20; H5 0.18 -1.01 4.21; Ni(s) -1.26 -0.73 0.00; Ni(s) 1.26 -0.73 0.00; Ni(s) 0.00 1.45 0.00"}, "run_times": ["a search for a fragment's poses with the learned potential PET-MAD (69 atoms): 186 s on 16 vCPUs (AMD EPYC).", "relaxations with a learned potential, and not DFT (69 atoms): 8 s on one shared H100.", "rev-vdW-DF2 relaxation of a slab, 4 runs (64 to 69 atoms): 78 to 245 s each on 16 vCPUs (AMD EPYC).", "rev-vdW-DF2 single point on a slab, with a search for lower electronic states, 3 runs (64 to 69 atoms): 145 to 280 s each on 16 vCPUs (AMD EPYC, Intel Xeon).", "r²SCAN+rVV10 single point on a slab, with a search for lower electronic states, 2 runs (64 to 69 atoms): 550 to 887 s each on 16 vCPUs (Intel Xeon).", "optB88-vdW single point on a slab, with a search for lower electronic states, 2 runs (64 to 69 atoms): 158 to 344 s each on 16 vCPUs (AMD EPYC, Intel Xeon).", "RPBE single point on a slab, with a search for lower electronic states, 2 runs (64 to 69 atoms): 268 to 316 s each on 16 vCPUs (Intel Xeon).", "rev-vdW-DF2 force constants of an adsorbate by finite differences in the DFT code (69 atoms): 1,319 s on 16 vCPUs (Intel Xeon)."]}